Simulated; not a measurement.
{"series": "Ir(CH2CHCH2)3* → Ir(CH2CHCH2)2* + CH2CHCH2*, on the clean faces of conductors", "what_changes": "the face", "about": "These values are gathered from the members' own records, and the series may have further members that aren't given here. A pair of members is compared in the methods that have both. The methods disagree on it if two put it in opposite orders, each by more than any stated margin, and it's otherwise too close to tell if one is within that margin. Signs are counted likewise. A percentage is null where the mean size is within the margin. Agreement between methods doesn't show that they're right.", "quantities": [{"quantity": "the reaction's energy, in eV", "methods_and_checks": ["Plane-wave PAW DFT. rev-vdW-DF2 made the structures and vibrations, from starts that learned potentials proposed, and r²SCAN+rVV10, optB88-vdW and RPBE are single points on those structures. optB88-vdW is close kin to rev-vdW-DF2, so their agreement shows little, and RPBE has no dispersion, so it binds large fragments too weakly. A star marks what is adsorbed. Each fragment is alone in its cell on a clean face, where a film that grows is crowded and rough. Energies are electronic, with no zero-point energy unless they say so. Against 9 binding energies of H, O and small molecules on Ru, Rh and Ir, derived from measurements, the mean absolute error was 0.33 eV (29% of the mean size) in rev-vdW-DF2, 0.49 (43%) in r²SCAN+rVV10, 0.33 (29%) in optB88-vdW and 0.29 (25%) in RPBE. In rev-vdW-DF2, all of them were too strong. RPBE's error is mostly that of NH₃ and two alkanes, which it binds too weakly or not at all. In rev-vdW-DF2, 7 differences between them of over 0.2 eV (0.61 on average) were 25% off, and 100% had the right sign. So rev-vdW-DF2 missed our pass mark (0.2 eV and 25%, with differences under 50% off and 85% right in sign). Trends between faces are barely tested. No measured case had a halogen, a precursor or a large ligand, or was on Mo or a compound. In all 26 whole reactions that were checked against tabulated enthalpies (of metal halides, carbonyls and RuO₄), all four methods put the way from the gaseous precursor to the film too far uphill, by a mean 1.6 to 1.9 eV a molecule (47% to 57% of the mean size). Their spread doesn't show this error, and how it's shared among the steps is unknown."], "members": [{"member": "Ir(100)", "note": "Ir(CH2CHCH2)3* is taken as it lands from the gas, with no full bond from its Ir to the slab. A form with one may be much lower, and may be the one in which it lands on another face.", "rev-vdW-DF2": -4.16, "r²SCAN+rVV10": -4.47, "optB88-vdW": -4.06, "RPBE": -3.19}, {"member": "Ir(111)", "note": "Ir(CH2CHCH2)3* is taken as it lands from the gas, with no full bond from its Ir to the slab. A form with one may be much lower, and may be the one in which it lands on another face.", "rev-vdW-DF2": -3.04, "r²SCAN+rVV10": -3.44, "optB88-vdW": -2.91, "RPBE": -2.09}, {"member": "Ir(211)", "rev-vdW-DF2": -1.44, "r²SCAN+rVV10": -1.48, "optB88-vdW": -1.48, "RPBE": -1.72}, {"member": "IrAl(110)", "note": "Ir(CH2CHCH2)3* is taken as it lands from the gas, with no full bond from its Ir to the slab. A form with one may be much lower, and may be the one in which it lands on another face. Ir(CH2CHCH2)2* is 0.10 eV higher in rev-vdW-DF2 in the lowest pose found with no bond past the usual limit.", "rev-vdW-DF2": -2.77, "r²SCAN+rVV10": -3.09, "optB88-vdW": -2.55, "RPBE": -1.94}, {"member": "IrSi(011)", "rev-vdW-DF2": -1.81, "r²SCAN+rVV10": -2.21, "optB88-vdW": -1.5, "RPBE": -1.35}]}, {"quantity": "the barrier, as the rise from the reactants to the highest of them, the top and the products, in eV"}]}